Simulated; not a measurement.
{"material": "amorphous La₀.₈Ta₀.₂O₁.₇ on GaN", "family": "amorphous insulators on GaN and silicon carbide", "design": {"channel": "GaN", "host": "La", "guest": "Ta", "share": 0.2, "nitrogen": 0}, "what": "one periodic stack of amorphous La₀.₈Ta₀.₂O₁.₇ and GaN(0001), with two interfaces", "formula": "Ga120La29Ta7H18N120O70", "method": "Quenched from the melt with the learned potential PET-MAD, and partly relaxed in r²SCAN with the channel's inner planes held. The barriers use this stack's line-up, HSE06 edges for the channel, and dielectric-dependent PBE0 edges for the vibrating glass. The channel is two mirrored halves, whose backs are capped with hydrogen and face each other across a gap.", "check_against_measurements": {"summary": "Barriers for holes were compared with 18 photoemission values from three groups, mostly of simple oxides on GaN. A change of insulator within one group's values was 0.63 eV off, against 1.03 eV for predicting no change, but among the metal oxides alone it was hardly better than predicting no change. Barriers for electrons failed the same check (1.6 eV off, no better than no change), and oxynitrides, the interface's own dipole and the other properties are unchecked.", "properties": {"barrier for holes": {"bar": "missed, with an error in a change of 0.63 eV, where 0.5 was allowed and predicting no change gives 1.03", "least_change_taken_as_resolved": "0.65 eV"}}, "failed": {"barrier for electrons": "an error in a change of 1.63 eV, against a bar of 0.50 and 1.60 for predicting no change"}}, "known_limit": "Against 12 measured cases on GaN and SiC, ten of this method's conduction edges were within about 0.8 eV, as often high as low. MgO's was about 3 eV too low, and that of an oxide of Al and Ti 1.5 eV too high. So a change in the barrier for electrons between insulators was no better than predicting none.", "caveats": ["By our own rule, a cell is partly crystallised if its cations' strongest Bragg peak is over half a perfect crystal's. Glassy ones have 0.15 to 0.4 of it, and some lie between.", "The hybrid's gaps of these glasses can miss those of real films by about 2 eV either way. Silica's is 9.9 eV against a measured 8.9 (Afanas'ev and Stesmans, 2000), and MgO's barriers on GaN are 2.3 eV for holes and 0.1 for electrons, against a measured 1.2 and 2.8 (Supardan and colleagues, 2019)."], "against_photoemission": "This very pair wasn't compared. In the check's La₂O₃ on GaN, the barrier for holes is 0.97 eV below one group's measured value. This design may miss by another amount.", "quench_ps": 13.8, "partly_crystallised": false, "strongest_bragg_peak_of_the_cations": 0.341, "barriers_ev": {"electrons": 1.729, "holes": 0.602}, "r2scan_gap_at_one_k_point_ev": 2.101, "largest_force_left_ev_angstrom": 0.142, "structure_from_learned_potential": {"lattice_angstrom": [[9.567, 5.524, 0.0], [-9.567, 5.524, 0.0], [0.0, 0.0, 47.271]], "sites_fractional": [["Ga", 0.0009, 0.5013, 0.594], ["Ga", 0.1662, 0.8289, 0.5933], ["Ga", 0.0025, 0.9947, 0.5939], ["Ga", 0.1605, 0.3262, 0.5962], ["Ga", 0.3332, 0.6639, 0.5957], ["Ga", 0.3297, 0.1662, 0.5954], ["Ga", 0.4916, 0.4941, 0.5942], ["Ga", 0.6659, 0.8297, 0.584], ["Ga", 0.5002, 0.0018, 0.5839], ["Ga", 0.6691, 0.3286, 0.5941], ["Ga", 0.8303, 0.6623, 0.5951], ["Ga", 0.8278, 0.156, 0.5938], ["N", 0.1705, 0.6649, 0.5798], ["N", 0.3319, 0.0007, 0.5799], ["N", 0.1644, 0.1639, 0.5801], ["N", 0.3266, 0.4958, 0.5808], ["N", 0.4986, 0.832, 0.579], ["N", 0.4993, 0.3294, 0.5811], ["N", 0.662, 0.6601, 0.5799], ["N", 0.8356, 0.9948, 0.5788], ["N", 0.6686, 0.1648, 0.5782], ["N", 0.8322, 0.4985, 0.5801], ["N", 0.9979, 0.8269, 0.5802], ["N", 0.9944, 0.3276, 0.5814], ["Ga", 0.1669, 0.6659, 0.5389], ["Ga", 0.3301, 0.0005, 0.5377], ["Ga", 0.1667, 0.1673, 0.5391], ["Ga", 0.3316, 0.4988, 0.5394], ["Ga", 0.4974, 0.8309, 0.5364], ["Ga", 0.4998, 0.3322, 0.5394], ["Ga", 0.6665, 0.6625, 0.5377], ["Ga", 0.8366, 0.0022, 0.5373], ["Ga", 0.6697, 0.1696, 0.5371], ["Ga", 0.8339, 0.5001, 0.539], ["Ga", 0.9992, 0.8322, 0.5389], ["Ga", 0.0005, 0.3336, 0.5396], ["N", 0.0, 0.5, 0.5251], ["N", 0.1667, 0.8333, 0.5251], ["N", 0.0, 0.0, 0.5251], ["N", 0.1667, 0.3333, 0.5251], ["N", 0.3333, 0.6667, 0.5251], ["N", 0.3333, 0.1667, 0.5251], ["N", 0.5, 0.5, 0.5251], ["N", 0.6667, 0.8333, 0.5251], ["N", 0.5, 0.0, 0.5251], ["N", 0.6667, 0.3333, 0.5251], ["N", 0.8333, 0.6667, 0.5251], ["N", 0.8333, 0.1667, 0.5251], ["Ga", 0.0, 0.5, 0.4837], ["Ga", 0.1667, 0.8333, 0.4837], ["Ga", 0.0, 0.0, 0.4837], ["Ga", 0.1667, 0.3333, 0.4837], ["Ga", 0.3333, 0.6667, 0.4837], ["Ga", 0.3333, 0.1667, 0.4837], ["Ga", 0.5, 0.5, 0.4837], ["Ga", 0.6667, 0.8333, 0.4837], ["Ga", 0.5, 0.0, 0.4837], ["Ga", 0.6667, 0.3333, 0.4837], ["Ga", 0.8333, 0.6667, 0.4837], ["Ga", 0.8333, 0.1667, 0.4837], ["N", 0.1667, 0.6667, 0.4701], ["N", 0.3333, 1.0, 0.4701], ["N", 0.1667, 0.1667, 0.4701], ["N", 0.3333, 0.5, 0.4701], ["N", 0.5, 0.8333, 0.4701], ["N", 0.5, 0.3333, 0.4701], ["N", 0.6667, 0.6667, 0.4701], ["N", 0.8333, 1.0, 0.4701], ["N", 0.6667, 0.1667, 0.4701], ["N", 0.8333, 0.5, 0.4701], ["N", 0.0, 0.8333, 0.4701], ["N", 1.0, 0.3333, 0.4701], ["Ga", 0.1667, 0.6667, 0.4287], ["Ga", 0.3333, 1.0, 0.4287], ["Ga", 0.1667, 0.1667, 0.4287], ["Ga", 0.3333, 0.5, 0.4287], ["Ga", 0.5, 0.8333, 0.4287], ["Ga", 0.5, 0.3333, 0.4287], ["Ga", 0.6667, 0.6667, 0.4287], ["Ga", 0.8333, 1.0, 0.4287], ["Ga", 0.6667, 0.1667, 0.4287], ["Ga", 0.8333, 0.5, 0.4287], ["Ga", 0.0, 0.8333, 0.4287], ["Ga", 1.0, 0.3333, 0.4287], ["N", 0.0, 0.5, 0.4152], ["N", 0.1667, 0.8333, 0.4152], ["N", 0.0, 0.0, 0.4152], ["N", 0.1667, 0.3333, 0.4152], ["N", 0.3333, 0.6667, 0.4152], ["N", 0.3333, 0.1667, 0.4152], ["N", 0.5, 0.5, 0.4152], ["N", 0.6667, 0.8333, 0.4152], ["N", 0.5, 0.0, 0.4152], ["N", 0.6667, 0.3333, 0.4152], ["N", 0.8333, 0.6667, 0.4152], ["N", 0.8333, 0.1667, 0.4152], ["Ga", 0.0, 0.5, 0.3738], ["Ga", 0.1667, 0.8333, 0.3738], ["Ga", 0.0, 0.0, 0.3738], ["Ga", 0.1667, 0.3333, 0.3738], ["Ga", 0.3333, 0.6667, 0.3738], ["Ga", 0.3333, 0.1667, 0.3738], ["Ga", 0.5, 0.5, 0.3738], ["Ga", 0.6667, 0.8333, 0.3738], ["Ga", 0.5, 0.0, 0.3738], ["Ga", 0.6667, 0.3333, 0.3738], ["Ga", 0.8333, 0.6667, 0.3738], ["Ga", 0.8333, 0.1667, 0.3738], ["N", 0.1667, 0.6667, 0.3602], ["N", 0.3333, 1.0, 0.3602], ["N", 0.1667, 0.1667, 0.3602], ["N", 0.3333, 0.5, 0.3602], ["N", 0.5, 0.8333, 0.3602], ["N", 0.5, 0.3333, 0.3602], ["N", 0.6667, 0.6667, 0.3602], ["N", 0.8333, 1.0, 0.3602], ["N", 0.6667, 0.1667, 0.3602], ["N", 0.8333, 0.5, 0.3602], ["N", 0.0, 0.8333, 0.3602], ["N", 1.0, 0.3333, 0.3602], ["H", 0.3333, 1.0, 0.3387], ["H", 0.1667, 0.1667, 0.3387], ["H", 0.3333, 0.5, 0.3387], ["H", 0.5, 0.8333, 0.3387], ["H", 0.6667, 0.6667, 0.3387], ["H", 0.6667, 0.1667, 0.3387], ["H", 0.8333, 0.5, 0.3387], ["H", 0.0, 0.8333, 0.3387], ["H", 1.0, 0.3333, 0.3387], ["Ga", 0.9979, 0.5005, 0.9979], ["Ga", 0.1645, 0.83, 0.9965], ["Ga", 0.0074, 0.0029, 0.9993], ["Ga", 0.1703, 0.3404, 0.9989], ["Ga", 0.3312, 0.6662, 0.9983], ["Ga", 0.339, 0.1691, 0.9984], ["Ga", 0.502, 0.4962, 0.0039], ["Ga", 0.6637, 0.8317, 0.001], ["Ga", 0.5019, 0.0009, 0.0084], ["Ga", 0.6711, 0.3365, 0.0021], ["Ga", 0.8308, 0.6759, 0.9995], ["Ga", 0.8361, 0.1645, 0.999], ["N", 0.1652, 0.6661, 0.0122], ["N", 0.3316, 0.9986, 0.0121], ["N", 0.1738, 0.1729, 0.0124], ["N", 0.3361, 0.5035, 0.0137], ["N", 0.4966, 0.8315, 0.0144], ["N", 0.5011, 0.328, 0.0152], ["N", 0.6644, 0.6677, 0.0151], ["N", 0.8358, 0.9981, 0.013], ["N", 0.6709, 0.1675, 0.0142], ["N", 0.8355, 0.5074, 0.0128], ["N", 0.0049, 0.8363, 0.0131], ["N", 0.9995, 0.3343, 0.0125], ["Ga", 0.1663, 0.6667, 0.0539], ["Ga", 0.3301, 0.9995, 0.0551], ["Ga", 0.1677, 0.168, 0.0542], ["Ga", 0.3329, 0.5004, 0.055], ["Ga", 0.4992, 0.8304, 0.056], ["Ga", 0.4996, 0.3318, 0.0558], ["Ga", 0.6674, 0.667, 0.0557], ["Ga", 0.8343, 0.9999, 0.0545], ["Ga", 0.6695, 0.1686, 0.0561], ["Ga", 0.835, 0.5023, 0.0545], ["Ga", 0.0009, 0.8338, 0.0544], ["Ga", 0.0004, 0.3341, 0.0542], ["N", 0.0, 0.5, 0.0685], ["N", 0.1667, 0.8333, 0.0685], ["N", 0.0, 0.0, 0.0685], ["N", 0.1667, 0.3333, 0.0685], ["N", 0.3333, 0.6667, 0.0685], ["N", 0.3333, 0.1667, 0.0685], ["N", 0.5, 0.5, 0.0685], ["N", 0.6667, 0.8333, 0.0685], ["N", 0.5, 0.0, 0.0685], ["N", 0.6667, 0.3333, 0.0685], ["N", 0.8333, 0.6667, 0.0685], ["N", 0.8333, 0.1667, 0.0685], ["Ga", 0.0, 0.5, 0.1099], ["Ga", 0.1667, 0.8333, 0.1099], ["Ga", 0.0, 0.0, 0.1099], ["Ga", 0.1667, 0.3333, 0.1099], ["Ga", 0.3333, 0.6667, 0.1099], ["Ga", 0.3333, 0.1667, 0.1099], ["Ga", 0.5, 0.5, 0.1099], ["Ga", 0.6667, 0.8333, 0.1099], ["Ga", 0.5, 0.0, 0.1099], ["Ga", 0.6667, 0.3333, 0.1099], ["Ga", 0.8333, 0.6667, 0.1099], ["Ga", 0.8333, 0.1667, 0.1099], ["N", 0.1667, 0.6667, 0.1234], ["N", 0.3333, 1.0, 0.1234], ["N", 0.1667, 0.1667, 0.1234], ["N", 0.3333, 0.5, 0.1234], ["N", 0.5, 0.8333, 0.1234], ["N", 0.5, 0.3333, 0.1234], ["N", 0.6667, 0.6667, 0.1234], ["N", 0.8333, 1.0, 0.1234], ["N", 0.6667, 0.1667, 0.1234], ["N", 0.8333, 0.5, 0.1234], ["N", 0.0, 0.8333, 0.1234], ["N", 1.0, 0.3333, 0.1234], ["Ga", 0.1667, 0.6667, 0.1648], ["Ga", 0.3333, 1.0, 0.1648], ["Ga", 0.1667, 0.1667, 0.1648], ["Ga", 0.3333, 0.5, 0.1648], ["Ga", 0.5, 0.8333, 0.1648], ["Ga", 0.5, 0.3333, 0.1648], ["Ga", 0.6667, 0.6667, 0.1648], ["Ga", 0.8333, 1.0, 0.1648], ["Ga", 0.6667, 0.1667, 0.1648], ["Ga", 0.8333, 0.5, 0.1648], ["Ga", 0.0, 0.8333, 0.1648], ["Ga", 1.0, 0.3333, 0.1648], ["N", 0.0, 0.5, 0.1784], ["N", 0.1667, 0.8333, 0.1784], ["N", 0.0, 0.0, 0.1784], ["N", 0.1667, 0.3333, 0.1784], ["N", 0.3333, 0.6667, 0.1784], ["N", 0.3333, 0.1667, 0.1784], ["N", 0.5, 0.5, 0.1784], ["N", 0.6667, 0.8333, 0.1784], ["N", 0.5, 0.0, 0.1784], ["N", 0.6667, 0.3333, 0.1784], ["N", 0.8333, 0.6667, 0.1784], ["N", 0.8333, 0.1667, 0.1784], ["Ga", 0.0, 0.5, 0.2198], ["Ga", 0.1667, 0.8333, 0.2198], ["Ga", 0.0, 0.0, 0.2198], ["Ga", 0.1667, 0.3333, 0.2198], ["Ga", 0.3333, 0.6667, 0.2198], ["Ga", 0.3333, 0.1667, 0.2198], ["Ga", 0.5, 0.5, 0.2198], ["Ga", 0.6667, 0.8333, 0.2198], ["Ga", 0.5, 0.0, 0.2198], ["Ga", 0.6667, 0.3333, 0.2198], ["Ga", 0.8333, 0.6667, 0.2198], ["Ga", 0.8333, 0.1667, 0.2198], ["N", 0.1667, 0.6667, 0.2333], ["N", 0.3333, 1.0, 0.2333], ["N", 0.1667, 0.1667, 0.2333], ["N", 0.3333, 0.5, 0.2333], ["N", 0.5, 0.8333, 0.2333], ["N", 0.5, 0.3333, 0.2333], ["N", 0.6667, 0.6667, 0.2333], ["N", 0.8333, 1.0, 0.2333], ["N", 0.6667, 0.1667, 0.2333], ["N", 0.8333, 0.5, 0.2333], ["N", 0.0, 0.8333, 0.2333], ["N", 1.0, 0.3333, 0.2333], ["H", 0.3333, 1.0, 0.2549], ["H", 0.1667, 0.1667, 0.2549], ["H", 0.3333, 0.5, 0.2549], ["H", 0.5, 0.8333, 0.2549], ["H", 0.6667, 0.6667, 0.2549], ["H", 0.6667, 0.1667, 0.2549], ["H", 0.8333, 0.5, 0.2549], ["H", 0.0, 0.8333, 0.2549], ["H", 1.0, 0.3333, 0.2549], ["O", 0.7154, 0.0482, 0.9005], ["La", 0.8243, 0.6183, 0.7914], ["O", 0.823, 0.1178, 0.8164], ["O", 0.9383, 0.0672, 0.7713], ["O", 0.7862, 0.5661, 0.8465], ["O", 0.0696, 0.842, 0.841], ["O", 0.4407, 0.4394, 0.7944], ["La", 0.5605, 0.9532, 0.7336], ["O", 0.5381, 0.5276, 0.6954], ["O", 0.3877, 0.7248, 0.9026], ["O", 0.811, 0.6545, 0.6339], ["O", 0.4568, 0.6862, 0.7233], ["O", 0.9853, 0.5291, 0.7483], ["O", 0.1903, 0.8326, 0.6311], ["La", 0.3853, 0.8769, 0.6588], ["O", 0.3133, 0.0099, 0.793], ["Ta", 0.5428, 0.3485, 0.9385], ["La", 0.1856, 0.205, 0.9316], ["La", 0.4895, 0.2579, 0.7851], ["O", 0.5972, 0.9515, 0.6836], ["O", 0.1874, 0.3711, 0.9601], ["O", 0.3676, 0.1737, 0.9583], ["La", 0.7398, 0.7394, 0.8588], ["O", 0.1664, 0.8297, 0.9572], ["O", 0.248, 0.0767, 0.8962], ["La", 0.4774, 0.9945, 0.8281], ["O", 0.2883, 0.7592, 0.8306], ["O", 0.9847, 0.4981, 0.9584], ["O", 0.6927, 0.8448, 0.7536], ["O", 0.548, 0.2091, 0.9138], ["O", 0.5203, 0.4711, 0.9657], ["O", 0.9971, 0.9817, 0.6325], ["O", 0.8132, 0.2076, 0.7357], ["O", 0.1357, 0.7986, 0.8947], ["Ta", 0.0942, 0.9348, 0.8764], ["La", 0.989, 0.226, 0.8593], ["O", 0.2508, 0.2053, 0.7643], ["O", 0.0277, 0.8173, 0.777], ["Ta", 0.2569, 0.3772, 0.7816], ["O", 0.4558, 0.9756, 0.8782], ["La", 0.5654, 0.3732, 0.8694], ["O", 0.7319, 0.3709, 0.7795], ["O", 0.9287, 0.8613, 0.8971], ["O", 0.2153, 0.7094, 0.6831], ["La", 0.2672, 0.0286, 0.7325], ["La", 0.0972, 0.0172, 0.8032], ["O", 0.5904, 0.9679, 0.7857], ["La", 0.9116, 0.3178, 0.6579], ["La", 0.1939, 0.5886, 0.7251], ["O", 0.6874, 0.5711, 0.7468], ["La", 0.1943, 0.7481, 0.7863], ["O", 0.0304, 0.0274, 0.9607], ["O", 0.2989, 0.1489, 0.634], ["O", 0.1414, 0.2868, 0.8116], ["O", 0.8221, 0.7185, 0.9621], ["La", 0.7572, 0.3877, 0.7289], ["O", 0.9681, 0.0967, 0.6775], ["O", 0.792, 0.1046, 0.6308], ["La", 0.4989, 0.6279, 0.9362], ["O", 0.5222, 0.548, 0.858], ["Ta", 0.7637, 0.9597, 0.7891], ["O", 0.497, 0.1587, 0.7347], ["O", 0.9531, 0.4854, 0.9003], ["Ta", 0.6246, 0.6708, 0.7235], ["Ta", 0.553, 0.8792, 0.887], ["O", 0.6338, 0.8254, 0.9626], ["O", 0.6804, 0.3054, 0.6319], ["O", 0.1477, 0.309, 0.6351], ["O", 0.3067, 0.8474, 0.7398], ["O", 0.7673, 0.792, 0.6995], ["La", 0.1531, 0.5128, 0.9273], ["O", 0.654, 0.7838, 0.9024], ["O", 0.0644, 0.0684, 0.854], ["O", 0.7944, 0.8321, 0.8103], ["O", 0.5196, 0.2238, 0.8319], ["O", 0.1378, 0.4617, 0.8574], ["La", 0.634, 0.4501, 0.6581], ["O", 0.6907, 0.4906, 0.9158], ["La", 0.9275, 0.343, 0.7843], ["Ta", 0.1498, 0.1102, 0.6605], ["O", 0.2501, 0.2553, 0.6865], ["O", 0.092, 0.3994, 0.6928], ["O", 0.991, 0.5537, 0.8079], ["O", 0.0259, 0.2547, 0.9072], ["O", 0.4135, 0.3758, 0.9138], ["La", 0.0035, 0.1824, 0.723], ["O", 0.1563, 0.9716, 0.6833], ["O", 0.1328, 0.3701, 0.7515], ["O", 0.2751, 0.561, 0.7879], ["O", 0.8211, 0.146, 0.9605], ["O", 0.6745, 0.3278, 0.9631], ["La", 0.0353, 0.6089, 0.8567], ["O", 0.4796, 0.4896, 0.6326], ["O", 0.3857, 0.7, 0.6332], ["O", 0.8355, 0.4712, 0.6831], ["La", 0.0139, 0.7026, 0.6626], ["La", 0.3396, 0.9668, 0.9246], ["La", 0.3545, 0.5907, 0.8375], ["O", 0.3304, 0.6644, 0.9595], ["La", 0.941, 0.6683, 0.9321], ["O", 0.0115, 0.5167, 0.6325], ["La", 0.3155, 0.4824, 0.6659], ["La", 0.7694, 0.9174, 0.6594], ["O", 0.5749, 0.8395, 0.8495], ["La", 0.7952, 0.2738, 0.9265], ["La", 0.8243, 0.9557, 0.9364]]}, "structure_after_r2scan": {"lattice_angstrom": [[9.567, 5.524, 0.0], [-9.567, 5.524, 0.0], [0.0, 0.0, 47.271]], "sites_fractional": [["Ga", 0.9987, 0.5027, 0.5942], ["Ga", 0.1642, 0.8293, 0.5934], ["Ga", 0.9997, 0.9943, 0.5942], ["Ga", 0.1586, 0.3253, 0.5976], ["Ga", 0.3298, 0.6628, 0.5965], ["Ga", 0.3269, 0.1665, 0.5967], ["Ga", 0.4883, 0.495, 0.595], ["Ga", 0.664, 0.8298, 0.5846], ["Ga", 0.5003, 0.0031, 0.5852], ["Ga", 0.6661, 0.3298, 0.5947], ["Ga", 0.8286, 0.6635, 0.5942], ["Ga", 0.8269, 0.1588, 0.5939], ["N", 0.1689, 0.6658, 0.5799], ["N", 0.3316, 0.0022, 0.5804], ["N", 0.1625, 0.1638, 0.5806], ["N", 0.3232, 0.4952, 0.5811], ["N", 0.4963, 0.8319, 0.5793], ["N", 0.4959, 0.3301, 0.5815], ["N", 0.6587, 0.6601, 0.5796], ["N", 0.8335, 0.9958, 0.5791], ["N", 0.6672, 0.1667, 0.5783], ["N", 0.8298, 0.4986, 0.5799], ["N", 0.997, 0.8285, 0.5798], ["N", 0.9947, 0.3293, 0.5816], ["Ga", 0.1668, 0.666, 0.5392], ["Ga", 0.3303, 0.001, 0.5383], ["Ga", 0.1666, 0.1675, 0.5396], ["Ga", 0.3309, 0.4985, 0.5399], ["Ga", 0.4971, 0.8311, 0.537], ["Ga", 0.4991, 0.3324, 0.54], ["Ga", 0.6658, 0.6625, 0.5379], ["Ga", 0.8363, 0.0021, 0.5378], ["Ga", 0.6692, 0.1696, 0.5375], ["Ga", 0.8334, 0.4998, 0.5391], ["Ga", 0.9992, 0.8326, 0.539], ["Ga", 0.0009, 0.3339, 0.54], ["N", 0.0, 0.5, 0.5251], ["N", 0.1667, 0.8333, 0.5251], ["N", 0.0, 0.0, 0.5251], ["N", 0.1667, 0.3333, 0.5251], ["N", 0.3333, 0.6667, 0.5251], ["N", 0.3333, 0.1667, 0.5251], ["N", 0.5, 0.5, 0.5251], ["N", 0.6667, 0.8333, 0.5251], ["N", 0.5, 0.0, 0.5251], ["N", 0.6667, 0.3333, 0.5251], ["N", 0.8333, 0.6667, 0.5251], ["N", 0.8333, 0.1667, 0.5251], ["Ga", 0.0, 0.5, 0.4837], ["Ga", 0.1667, 0.8333, 0.4837], ["Ga", 0.0, 0.0, 0.4837], ["Ga", 0.1667, 0.3333, 0.4837], ["Ga", 0.3333, 0.6667, 0.4837], ["Ga", 0.3333, 0.1667, 0.4837], ["Ga", 0.5, 0.5, 0.4837], ["Ga", 0.6667, 0.8333, 0.4837], ["Ga", 0.5, 0.0, 0.4837], ["Ga", 0.6667, 0.3333, 0.4837], ["Ga", 0.8333, 0.6667, 0.4837], ["Ga", 0.8333, 0.1667, 0.4837], ["N", 0.1667, 0.6667, 0.4701], ["N", 0.3333, 1.0, 0.4701], ["N", 0.1667, 0.1667, 0.4701], ["N", 0.3333, 0.5, 0.4701], ["N", 0.5, 0.8333, 0.4701], ["N", 0.5, 0.3333, 0.4701], ["N", 0.6667, 0.6667, 0.4701], ["N", 0.8333, 1.0, 0.4701], ["N", 0.6667, 0.1667, 0.4701], ["N", 0.8333, 0.5, 0.4701], ["N", 0.0, 0.8333, 0.4701], ["N", 1.0, 0.3333, 0.4701], ["Ga", 0.1667, 0.6667, 0.4287], ["Ga", 0.3333, 1.0, 0.4287], ["Ga", 0.1667, 0.1667, 0.4287], ["Ga", 0.3333, 0.5, 0.4287], ["Ga", 0.5, 0.8333, 0.4287], ["Ga", 0.5, 0.3333, 0.4287], ["Ga", 0.6667, 0.6667, 0.4287], ["Ga", 0.8333, 1.0, 0.4287], ["Ga", 0.6667, 0.1667, 0.4287], ["Ga", 0.8333, 0.5, 0.4287], ["Ga", 0.0, 0.8333, 0.4287], ["Ga", 1.0, 0.3333, 0.4287], ["N", 0.0, 0.5, 0.4152], ["N", 0.1667, 0.8333, 0.4152], ["N", 0.0, 0.0, 0.4152], ["N", 0.1667, 0.3333, 0.4152], ["N", 0.3333, 0.6667, 0.4152], ["N", 0.3333, 0.1667, 0.4152], ["N", 0.5, 0.5, 0.4152], ["N", 0.6667, 0.8333, 0.4152], ["N", 0.5, 0.0, 0.4152], ["N", 0.6667, 0.3333, 0.4152], ["N", 0.8333, 0.6667, 0.4152], ["N", 0.8333, 0.1667, 0.4152], ["Ga", 0.0, 0.5, 0.3738], ["Ga", 0.1667, 0.8333, 0.3738], ["Ga", 0.0, 0.0, 0.3738], ["Ga", 0.1667, 0.3333, 0.3738], ["Ga", 0.3333, 0.6667, 0.3738], ["Ga", 0.3333, 0.1667, 0.3738], ["Ga", 0.5, 0.5, 0.3738], ["Ga", 0.6667, 0.8333, 0.3738], ["Ga", 0.5, 0.0, 0.3738], ["Ga", 0.6667, 0.3333, 0.3738], ["Ga", 0.8333, 0.6667, 0.3738], ["Ga", 0.8333, 0.1667, 0.3738], ["N", 0.1667, 0.6667, 0.3602], ["N", 0.3333, 1.0, 0.3602], ["N", 0.1667, 0.1667, 0.3602], ["N", 0.3333, 0.5, 0.3602], ["N", 0.5, 0.8333, 0.3602], ["N", 0.5, 0.3333, 0.3602], ["N", 0.6667, 0.6667, 0.3602], ["N", 0.8333, 1.0, 0.3602], ["N", 0.6667, 0.1667, 0.3602], ["N", 0.8333, 0.5, 0.3602], ["N", 0.0, 0.8333, 0.3602], ["N", 1.0, 0.3333, 0.3602], ["H", 0.3333, 1.0, 0.3387], ["H", 0.1667, 0.1667, 0.3387], ["H", 0.3333, 0.5, 0.3387], ["H", 0.5, 0.8333, 0.3387], ["H", 0.6667, 0.6667, 0.3387], ["H", 0.6667, 0.1667, 0.3387], ["H", 0.8333, 0.5, 0.3387], ["H", 0.0, 0.8333, 0.3387], ["H", 1.0, 0.3333, 0.3387], ["Ga", 0.9995, 0.5021, 0.9974], ["Ga", 0.1674, 0.8323, 0.9954], ["Ga", 0.009, 0.0042, 0.9994], ["Ga", 0.1719, 0.3404, 0.9989], ["Ga", 0.3335, 0.6656, 0.9981], ["Ga", 0.3408, 0.172, 0.9991], ["Ga", 0.5048, 0.5004, 0.0034], ["Ga", 0.6683, 0.8344, 0.0006], ["Ga", 0.5034, 0.0021, 0.0075], ["Ga", 0.6723, 0.3379, 0.0031], ["Ga", 0.8341, 0.6759, 0.9991], ["Ga", 0.8373, 0.1672, 0.9987], ["N", 0.168, 0.6681, 0.0118], ["N", 0.3335, 0.0002, 0.0122], ["N", 0.1748, 0.1736, 0.013], ["N", 0.3377, 0.5038, 0.0141], ["N", 0.4996, 0.8331, 0.0139], ["N", 0.5031, 0.332, 0.0155], ["N", 0.6688, 0.6707, 0.015], ["N", 0.8382, 0.0014, 0.0131], ["N", 0.6719, 0.1681, 0.0145], ["N", 0.8383, 0.5085, 0.0133], ["N", 0.0079, 0.8377, 0.0129], ["N", 0.0014, 0.3363, 0.0124], ["Ga", 0.1664, 0.667, 0.0534], ["Ga", 0.3302, 0.9994, 0.0547], ["Ga", 0.1676, 0.1681, 0.0542], ["Ga", 0.3331, 0.5003, 0.0548], ["Ga", 0.4994, 0.8306, 0.0554], ["Ga", 0.4996, 0.3326, 0.0558], ["Ga", 0.6679, 0.6675, 0.0554], ["Ga", 0.8346, 0.0004, 0.0543], ["Ga", 0.6694, 0.1682, 0.0559], ["Ga", 0.8358, 0.503, 0.0545], ["Ga", 0.0014, 0.834, 0.054], ["Ga", 0.0006, 0.3344, 0.0539], ["N", 0.0, 0.5, 0.0685], ["N", 0.1667, 0.8333, 0.0685], ["N", 0.0, 0.0, 0.0685], ["N", 0.1667, 0.3333, 0.0685], ["N", 0.3333, 0.6667, 0.0685], ["N", 0.3333, 0.1667, 0.0685], ["N", 0.5, 0.5, 0.0685], ["N", 0.6667, 0.8333, 0.0685], ["N", 0.5, 0.0, 0.0685], ["N", 0.6667, 0.3333, 0.0685], ["N", 0.8333, 0.6667, 0.0685], ["N", 0.8333, 0.1667, 0.0685], ["Ga", 0.0, 0.5, 0.1099], ["Ga", 0.1667, 0.8333, 0.1099], ["Ga", 0.0, 0.0, 0.1099], ["Ga", 0.1667, 0.3333, 0.1099], ["Ga", 0.3333, 0.6667, 0.1099], ["Ga", 0.3333, 0.1667, 0.1099], ["Ga", 0.5, 0.5, 0.1099], ["Ga", 0.6667, 0.8333, 0.1099], ["Ga", 0.5, 0.0, 0.1099], ["Ga", 0.6667, 0.3333, 0.1099], ["Ga", 0.8333, 0.6667, 0.1099], ["Ga", 0.8333, 0.1667, 0.1099], ["N", 0.1667, 0.6667, 0.1234], ["N", 0.3333, 1.0, 0.1234], ["N", 0.1667, 0.1667, 0.1234], ["N", 0.3333, 0.5, 0.1234], ["N", 0.5, 0.8333, 0.1234], ["N", 0.5, 0.3333, 0.1234], ["N", 0.6667, 0.6667, 0.1234], ["N", 0.8333, 1.0, 0.1234], ["N", 0.6667, 0.1667, 0.1234], ["N", 0.8333, 0.5, 0.1234], ["N", 0.0, 0.8333, 0.1234], ["N", 1.0, 0.3333, 0.1234], ["Ga", 0.1667, 0.6667, 0.1648], ["Ga", 0.3333, 1.0, 0.1648], ["Ga", 0.1667, 0.1667, 0.1648], ["Ga", 0.3333, 0.5, 0.1648], ["Ga", 0.5, 0.8333, 0.1648], ["Ga", 0.5, 0.3333, 0.1648], ["Ga", 0.6667, 0.6667, 0.1648], ["Ga", 0.8333, 1.0, 0.1648], ["Ga", 0.6667, 0.1667, 0.1648], ["Ga", 0.8333, 0.5, 0.1648], ["Ga", 0.0, 0.8333, 0.1648], ["Ga", 1.0, 0.3333, 0.1648], ["N", 0.0, 0.5, 0.1784], ["N", 0.1667, 0.8333, 0.1784], ["N", 0.0, 0.0, 0.1784], ["N", 0.1667, 0.3333, 0.1784], ["N", 0.3333, 0.6667, 0.1784], ["N", 0.3333, 0.1667, 0.1784], ["N", 0.5, 0.5, 0.1784], ["N", 0.6667, 0.8333, 0.1784], ["N", 0.5, 0.0, 0.1784], ["N", 0.6667, 0.3333, 0.1784], ["N", 0.8333, 0.6667, 0.1784], ["N", 0.8333, 0.1667, 0.1784], ["Ga", 0.0, 0.5, 0.2198], ["Ga", 0.1667, 0.8333, 0.2198], ["Ga", 0.0, 0.0, 0.2198], ["Ga", 0.1667, 0.3333, 0.2198], ["Ga", 0.3333, 0.6667, 0.2198], ["Ga", 0.3333, 0.1667, 0.2198], ["Ga", 0.5, 0.5, 0.2198], ["Ga", 0.6667, 0.8333, 0.2198], ["Ga", 0.5, 0.0, 0.2198], ["Ga", 0.6667, 0.3333, 0.2198], ["Ga", 0.8333, 0.6667, 0.2198], ["Ga", 0.8333, 0.1667, 0.2198], ["N", 0.1667, 0.6667, 0.2333], ["N", 0.3333, 1.0, 0.2333], ["N", 0.1667, 0.1667, 0.2333], ["N", 0.3333, 0.5, 0.2333], ["N", 0.5, 0.8333, 0.2333], ["N", 0.5, 0.3333, 0.2333], ["N", 0.6667, 0.6667, 0.2333], ["N", 0.8333, 1.0, 0.2333], ["N", 0.6667, 0.1667, 0.2333], ["N", 0.8333, 0.5, 0.2333], ["N", 0.0, 0.8333, 0.2333], ["N", 1.0, 0.3333, 0.2333], ["H", 0.3333, 1.0, 0.2549], ["H", 0.1667, 0.1667, 0.2549], ["H", 0.3333, 0.5, 0.2549], ["H", 0.5, 0.8333, 0.2549], ["H", 0.6667, 0.6667, 0.2549], ["H", 0.6667, 0.1667, 0.2549], ["H", 0.8333, 0.5, 0.2549], ["H", 0.0, 0.8333, 0.2549], ["H", 1.0, 0.3333, 0.2549], ["O", 0.751, 0.08, 0.8969], ["La", 0.8523, 0.6399, 0.7802], ["O", 0.7749, 0.102, 0.8109], ["O", 0.9148, 0.0644, 0.768], ["O", 0.8017, 0.5749, 0.8568], ["O", 0.056, 0.8508, 0.8383], ["O", 0.3917, 0.4292, 0.8029], ["La", 0.5528, 0.9756, 0.7316], ["O", 0.5186, 0.4882, 0.6973], ["O", 0.4276, 0.7942, 0.9082], ["O", 0.8064, 0.6655, 0.6322], ["O", 0.4223, 0.6533, 0.7144], ["O", 0.9455, 0.5504, 0.7457], ["O", 0.1816, 0.8382, 0.6312], ["La", 0.3694, 0.8705, 0.6594], ["O", 0.318, 0.0388, 0.7947], ["Ta", 0.5451, 0.3532, 0.9399], ["La", 0.1964, 0.2036, 0.9314], ["La", 0.4753, 0.2823, 0.7867], ["O", 0.5871, 0.9533, 0.6827], ["O", 0.1869, 0.3643, 0.9605], ["O", 0.3721, 0.1851, 0.9598], ["La", 0.7573, 0.7529, 0.8565], ["O", 0.1755, 0.835, 0.9561], ["O", 0.2628, 0.0907, 0.893], ["La", 0.5061, 0.0235, 0.8257], ["O", 0.3006, 0.781, 0.8307], ["O", 0.9877, 0.5018, 0.958], ["O", 0.6711, 0.836, 0.7468], ["O", 0.5477, 0.2084, 0.9162], ["O", 0.53, 0.4869, 0.9656], ["O", 0.9868, 0.982, 0.6328], ["O", 0.7907, 0.2113, 0.7347], ["O", 0.1427, 0.8117, 0.891], ["Ta", 0.1044, 0.9536, 0.8735], ["La", 0.0056, 0.2547, 0.8617], ["O", 0.228, 0.2265, 0.7635], ["O", 0.0555, 0.8576, 0.7699], ["Ta", 0.2265, 0.389, 0.7822], ["O", 0.4917, 0.0123, 0.8748], ["La", 0.5769, 0.3868, 0.8703], ["O", 0.7121, 0.378, 0.7775], ["O", 0.9486, 0.8915, 0.8965], ["O", 0.1897, 0.7147, 0.6835], ["La", 0.2474, 0.0323, 0.7319], ["La", 0.0848, 0.0289, 0.8011], ["O", 0.5531, 0.9301, 0.7821], ["La", 0.9018, 0.3274, 0.6586], ["La", 0.1614, 0.597, 0.7253], ["O", 0.6571, 0.5685, 0.7473], ["La", 0.2212, 0.7795, 0.7872], ["O", 0.0329, 0.0319, 0.9612], ["O", 0.2903, 0.1519, 0.6351], ["O", 0.0914, 0.3022, 0.8095], ["O", 0.835, 0.7165, 0.9618], ["La", 0.716, 0.3817, 0.7265], ["O", 0.9523, 0.0961, 0.678], ["O", 0.785, 0.1127, 0.6306], ["La", 0.513, 0.6445, 0.934], ["O", 0.5379, 0.5659, 0.8585], ["Ta", 0.7406, 0.9487, 0.785], ["O", 0.4825, 0.1648, 0.7341], ["O", 0.9662, 0.4884, 0.8996], ["Ta", 0.5992, 0.6612, 0.7207], ["Ta", 0.584, 0.9126, 0.885], ["O", 0.6492, 0.8325, 0.9622], ["O", 0.6719, 0.3101, 0.6325], ["O", 0.1411, 0.3002, 0.6365], ["O", 0.3033, 0.8602, 0.7381], ["O", 0.7339, 0.752, 0.6925], ["La", 0.157, 0.5088, 0.9274], ["O", 0.6723, 0.8046, 0.9006], ["O", 0.0756, 0.0919, 0.8519], ["O", 0.7895, 0.8322, 0.8055], ["O", 0.5431, 0.2501, 0.8307], ["O", 0.1706, 0.4878, 0.8608], ["La", 0.6357, 0.4678, 0.6576], ["O", 0.7038, 0.4852, 0.918], ["La", 0.893, 0.3336, 0.7832], ["Ta", 0.1365, 0.1149, 0.6602], ["O", 0.225, 0.2454, 0.69], ["O", 0.0867, 0.4066, 0.6936], ["O", 0.9941, 0.5673, 0.8055], ["O", 0.0478, 0.2664, 0.9079], ["O", 0.4232, 0.3877, 0.9148], ["La", 0.0044, 0.1973, 0.7226], ["O", 0.1354, 0.9703, 0.683], ["O", 0.095, 0.3841, 0.7532], ["O", 0.2817, 0.5849, 0.7846], ["O", 0.8195, 0.1539, 0.9602], ["O", 0.6734, 0.3286, 0.9648], ["La", 0.0449, 0.6235, 0.8549], ["O", 0.4713, 0.4936, 0.6331], ["O", 0.3762, 0.6989, 0.6339], ["O", 0.8296, 0.4768, 0.6828], ["La", 0.0007, 0.7178, 0.6629], ["La", 0.348, 0.9645, 0.9205], ["La", 0.3751, 0.6108, 0.8352], ["O", 0.3381, 0.658, 0.9597], ["La", 0.9485, 0.6779, 0.9292], ["O", 0.0036, 0.5205, 0.6323], ["La", 0.3132, 0.4795, 0.6704], ["La", 0.7578, 0.9224, 0.6586], ["O", 0.588, 0.8517, 0.848], ["La", 0.7962, 0.2907, 0.9266], ["La", 0.8368, 0.9754, 0.9351]]}, "definitions": "The barrier for holes is the channel's valence edge less the insulator's, and that for electrons is the insulator's conduction edge less the channel's. By our own rule, the glass's valence edge passes over one filled level for every 20 anions, which in oxides usually puts it 0.2 to 0.7 eV under the highest, and with nitrogen can put it further. Its conduction edge passes over up to as many empty levels that are spread over fewer than ten atoms.", "run_times": ["r²SCAN and HSE06 on the channel's crystal (4 atoms): 11 s on 16 vCPUs (Intel Xeon).", "melt, quench and vibrations of the glass with PET-MAD, 6 runs (92 atoms): 777 to 932 s each on 4 vCPUs (Intel Xeon).", "r²SCAN relaxation of the glass in the DFT code, 6 runs (92 atoms): 192 to 1,017 s each on 16 vCPUs (AMD EPYC, Intel Xeon).", "levels of the glass in the DFT code, once with HSE06 and twice with dielectric-dependent PBE0, 6 runs (92 atoms): 218 to 322 s each on 16 vCPUs (AMD EPYC).", "melt and quench of the insulator on the channel with PET-MAD, 10 runs (274 atoms): 788 to 3,879 s each on 16 vCPUs (AMD EPYC, Intel Xeon).", "r²SCAN relaxation of the stack in the DFT code, 10 runs (364 atoms): 490 to 1,588 s each on 16 vCPUs (AMD EPYC, Intel Xeon)."]}